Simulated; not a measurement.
{"formula": "Tl2ZrI4Br2", "space_group": "C2/m", "property": "band gap", "method": {"name": "HSE06, without phonons or spin–orbit coupling, but for the values that name the coupling", "program": "dft", "known_error": "In our tests on 150 semiconductors to which it gave 1 to 4 eV, HSE06 missed the measured gap by 0.3 eV on average, and was up to about 1 eV too narrow in ionic ones."}, "notes": ["The change that spin–orbit coupling makes to the gap is from HSE06 made self-consistent with it.", "In our tests on five halides of Tl or Pb, HSE06's gap with the coupling was 0.4 to 1.0 eV narrower than the measured one.", "Coordinates of k are in the reciprocal axes of the conventional cell."], "values": {"band_gap_eV": 2.56, "gap_type": "direct", "valence_top_at": "Γ", "conduction_bottom_at": "Γ", "least_direct_gap_eV": 2.56, "band_gap_with_spin_orbit_eV": 2.42, "gap_type_with_spin_orbit": "indirect, but nearly direct", "least_direct_gap_with_spin_orbit_eV": 2.44}, "structure": {"cell": {"a": 13.064, "b": 8.004, "c": 8.041, "beta": 128.29}, "sites": [["Tl", "4i", 0.2462, 0, 0.7563], ["Zr", "2a", 0, 0, 0], ["I", "8j", 0.0422, 0.2516, 0.2907], ["Br", "4i", 0.2474, 0, 0.1778]], "relaxed_in": "r²SCAN+rVV10", "starting_structure": "a calculated one from the Alexandria database"}, "ground_state": {"method": "r²SCAN+rVV10", "program": "dft", "energy_above_hull_meV_per_atom": 15, "band_gap_eV": 1.99, "band_gap_with_spin_orbit_eV": 1.86, "magnetic_order": "none"}, "notes_on_the_results": {"notes": ["The valence bands are as high at a point near k = (0.23, 0, 0), to within 0.01 eV."]}, "run_times": {"this_property": ["HSE06 single point with band energies, 2 runs (9 atoms): 7 s (16 k-points, bands at 2 k-points) and 11 s (3×3×3 k-mesh, bands at 7 k-points) on 16 vCPUs (AMD EPYC).", "HSE06+SOC single point with band energies (9 atoms, 16 k-points, bands at 2 k-points): 2.4 min on 16 vCPUs (Intel Xeon).", "Together these used 42 vCPU-minutes."]}}